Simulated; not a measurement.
{"formula": "Cr3FeP4", "space_group": "Pm", "property": "magnetic moments under pressure", "method": {"name": "r²SCAN, from cells of slightly less and more volume with the shape and atoms relaxed, at 0 K", "program": "dft", "known_error": "In our tests of r²SCAN on three strongly magnetic metals, the net moment's fall with pressure was within 12% of the measured one in two of them, but three times too small in YFe₂, and in 29 crystals whose d ln m/d ln V was 1 or more, another meta-GGA found no magnetic order in half, and typically differed by a factor of two in the rest."}, "notes": ["r²SCAN can give V, Cr or Mn moments that are too large, or that the real metal lacks, and may then make it far too soft. In one test, on ten metals in which a third or more of the atoms were of those elements and had at least 1 μB, three bulk moduli were 24 to 43% below the measured ones, and the rest within 18%.", "The remaining notes are on the crystal's structure and ground state.", "r²SCAN puts the magnetic metals Cr, Fe and Co too low in energy beside many of their compounds, so one that has been made can seem unstable, most of all where that element is among its competing phases.", "r²SCAN can give a metal moments that are too large, or that the real one lacks, and can choose the wrong order."], "caution": "The crystal's structure or ground state is in some doubt; see the notes after the results.", "values": {"log_moment_slope_with_log_volume": 1.52, "hydrostatic_bulk_modulus_GPa": 111}, "structure": {"cell": {"a": 5.241, "b": 3.388, "c": 5.878, "beta": 90.27}, "sites": [["Cr", "1a", 0, 0, 0], ["Cr", "1a", 0.4981, 0, 0.911], ["Cr", "1b", 0.0174, 0.5, 0.4057], ["Fe", "1b", 0.5132, 0.5, 0.4979], ["P", "1a", 0.331, 0, 0.2915], ["P", "1a", 0.7994, 0, 0.6212], ["P", "1b", 0.2044, 0.5, 0.7766], ["P", "1b", 0.6925, 0.5, 0.1362]], "relaxed_in": "r²SCAN", "starting_structure": "a calculated one from the Open Quantum Materials Database"}, "ground_state": {"method": "r²SCAN", "program": "dft", "energy_above_hull_meV_per_atom": 58, "magnetic_order": "ferrimagnetic", "kind_of_order_is_decided_in_this_method": false}, "notes_on_the_results": {"notes": ["With 2% less and more volume (steps of 0.02 in ln V), and the shape and atoms relaxed, in the same magnetic order, the pressure changes by +2.35 and −2.11 GPa, which is a bulk modulus of 111 GPa. Each 1% of volume changes a by 0.31%, b by 0.44% and c by 0.25%, and the angles too.", "The integral of the spin density's size, which is 1.07 μB per atom, changes by −3.09% when squeezed and by +3.00% when stretched, so d ln m/d ln V is 1.52. The net moment changes by −0.001 and −0.006 μB per formula unit.", "The remaining notes are on the crystal's structure and ground state.", "The magnetic order is undecided, since the lowest states are too close to rank with confidence."]}, "run_times": {"this_property": ["r²SCAN relaxation in a fixed cell, 7 runs (8 atoms, 840 k-points, spin-polarised): from 33 s (2 steps) to 67 s (5 steps) on 16 vCPUs (AMD EPYC), summing to 5.7 min."]}}